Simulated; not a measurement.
{"formula": "K4SrNp3O12", "space_group": "Im-3m", "property": "Bader charges", "method": {"name": "r²SCAN+U (U = 1 eV on Np), with Bader's analysis of the density", "program": "our DFT code", "known_error": "In our tests on over 100 crystals, our DFT code's and VASP's mean charges of an element differed by 0.01 e in the median, and by about 0.3 e at most, in perchlorates, where our DFT code's match a calculation with all the electrons."}, "notes": ["Sites are numbered by element in the order of the structure's list, and are given only where an element's atoms differ by 0.05 e or more.", "A Bader charge is not an oxidation state: in a salt it's usually smaller, and in an alloy it also counts how the atoms share the space.", "Our own script averages the atoms' charges, and gives any maximum of the density on a bond between two like atoms of a non-metal or metalloid to those atoms.", "The values leave out spin–orbit coupling.", "The remaining notes are on the crystal's structure and ground state.", "The ground state's moments on neptunium are the spins alone, without the orbital moments that spin–orbit coupling brings. The real moments on neptunium, and their order, may be quite different, or they may vanish.", "With spin–orbit coupling a gap in r²SCAN+U is usually too narrow, so it needn't be nearer the real one than the gap without.", "r²SCAN+U can choose the wrong magnetic order, or give one to a crystal that really has none."], "caution": "The crystal's structure or ground state is in some doubt; see the notes after the results.", "values": {"mean_charges_e": {"K": 0.87, "Sr": 1.64, "Np": 2.83, "O": -1.13}, "charges_of_unlike_sites_e": {"O1": -1.16, "O2": -1.1}, "mean_basin_volumes_Å3": {"K": 19.0, "Sr": 16.1, "Np": 14.0, "O": 15.7}}, "structure": {"cell": {"a": 8.639}, "sites": [["K", "8c", 0.25, 0.25, 0.25], ["Sr", "2a", 0, 0, 0], ["Np", "6b", 0, 0.5, 0.5], ["O", "12d", 0.25, 0, 0.5], ["O", "12e", 0.2794, 0, 0]], "relaxed_in": "r²SCAN+U (U = 1 eV on Np)", "starting_structure": "a calculated one from the Alexandria database"}, "ground_state": {"method": "r²SCAN+U", "program": "our DFT code", "energy_above_hull_meV_per_atom": 0, "magnetic_order": "antiferromagnetic"}, "notes_on_the_results": {"notes": ["The remaining notes are on the crystal's structure and ground state.", "The ground state's band edges weren't searched for again with spin–orbit coupling, so its gap with that may be too wide."]}, "run_times": {"this_property": ["Our DFT code, r²SCAN+U single point with Bader charges (40 atoms, 54 k-points, spin-polarised): 62 s on 16 vCPUs (Intel Xeon)."]}}